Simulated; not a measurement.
{"formula": "LiTaCl6", "space_group": "P-31m", "property": "effective masses", "method": {"name": "r²SCAN+rVV10 without spin–orbit coupling or phonons, as the bare bands' conductivity masses, averaged over each edge's carriers at 300 K", "program": "The DFT code and BoltzTraP2 26.3.1"}, "notes": ["A carrier's mass is the harmonic mean over directions.", "The distance to the next band is the least at one k-point, among the states within 0.1 eV of the edge.", "Spin–orbit coupling on its heavy atoms can change the masses markedly.", "Coordinates of k are in the reciprocal axes of the conventional cell.", "The remaining notes are on the crystal's structure and ground state.", "The gap of a halide in r²SCAN+rVV10 is typically 25 to 35% too narrow, by our tests."], "caution": "Some of these results are doubtful; see the notes after them.", "values": {"electron_mass_mₑ": 3.3, "electron_masses_by_direction_mₑ": {"in the ab plane": 36, "along c": 1.2}, "electron_density_of_states_mass_mₑ": 6.8, "effective_density_of_conduction_states_at_300_K_per_cm3": 4.4e+20, "conduction_bottom_at": "Γ", "distance_to_the_next_conduction_band_eV": 0.13, "hole_mass_mₑ": 2.8, "hole_masses_by_direction_mₑ": {"in the ab plane": 2.4, "along c": 4.2}, "hole_density_of_states_mass_mₑ": 4.3, "effective_density_of_valence_states_at_300_K_per_cm3": 2.2e+20, "valence_top_at": "near k = (0.33, 0.33, 0.01)", "distance_to_the_next_valence_band_eV": 0.3}, "structure": {"cell": {"a": 6.153, "c": 6.11}, "sites": [["Li", "1a", 0, 0, 0], ["Ta", "1b", 0, 0, 0.5], ["Cl", "6k", 0.309, 0, 0.2714]], "relaxed_in": "r²SCAN+rVV10", "starting_structure": "a calculated one from the Alexandria database"}, "ground_state": {"method": "r²SCAN+rVV10", "program": "dft", "energy_above_hull_meV_per_atom": 37, "magnetic_order": "none"}, "notes_on_the_results": {"notes": ["The remaining notes are on the crystal's structure and ground state.", "The crystal's relaxation began in space group C2/m with 8 atoms in the primitive cell, and ended within 0.03 Å of the higher symmetry of space group P-31m.", "The crystal lies 37 meV per atom above another structure of this formula, one from our own calculations in space group R3."], "on_the_method": {"known_error": "We have no test on bands as narrow as its electrons', whose masses depend strongly on the functional, and whose real carriers often hop as small polarons, while in our tests the holes' masses of nine semiconductors were 13% off HSE06's."}}, "run_times": {"this_property": ["r²SCAN+rVV10 single point with band energies, 5 runs (8 atoms, 45 k-points): from 4 s (bands at 198 k-points) to 12 s (bands at 320 k-points) on 16 vCPUs, summing to 34 s.", "r²SCAN+rVV10 single point with band energies (8 atoms, 45 k-points, bands at 1 k-point): 6 s on 4 vCPUs (Intel Xeon).", "BoltzTraP2, band interpolation and Boltzmann transport (8 atoms, 7 bands, 529 irreducible k-points): 12 s on 4 vCPUs (Intel Xeon).", "Together these used 10 vCPU-minutes."]}}